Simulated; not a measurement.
{"formula": "EuCrAmSnO6", "space_group": "F-43m", "property": "Mössbauer parameters", "of": {"nucleus": "151Eu"}, "method": {"name": "r²SCAN", "program": "dft", "known_error": "In our tests its isomer shifts missed 26 measured ones by 1.3 mm/s on average, of a range of 14."}, "notes": ["The parameters are for atoms at rest. Velocities are for the γ ray of 21.54 keV. They are calculated without the U, on the structure and in the magnetic order that r²SCAN+U gave. The coupling is eQVzz, for the ground level's tabulated quadrupole moment Q of +903 mb (Stone, IAEA, INDC(NDS)-0833, 2021).", "The isomer shift is against EuF₃, from the density at the nucleus by a straight line that is fitted to the measured shifts of 26 sites. It spreads the shifts of Eu(II) about half as widely again as they are measured. For Eu(III) it has held only in oxides and a fluoride. Beside Cl and Br, r²SCAN left that ion partly divalent, and its shift 4 mm/s too low. We haven't compared this nucleus's calculated couplings with measured ones.", "Spin–orbit coupling is left out, which can move the gradients at and beside Eu, Am and Sn. In our tests it moved some heavy elements' by next to nothing, and Bi's in Bi₂Se₃ by over half.", "The gradients are those of the magnetic state, whose order, uneven filling of the orbitals or slight distortion can give a site a gradient or an asymmetry that the structure's symmetry forbids.", "In a metal, Eu that is really trivalent or of intermediate valence can come out too nearly divalent, with a shift that is several mm/s too low.", "The remaining notes are on the crystal's structure and ground state.", "One compound that might be among its lowest competing phases, EuCr₄Am₃O₁₂ (structure by analogy, space group Pm, with 20 atoms in its primitive cell), went uncalculated, so the energy above the hull may be too low.", "Nearly all the compounds of Am from which the hull is built are copies of like elements' compounds, so a missing competing phase is likelier than usual.", "r²SCAN puts Eu's filled 4f levels too high, which narrows the gap of a compound of divalent Eu or closes it, and its volume can be 5% too small.", "A partly filled 5f shell has several states in r²SCAN, and a calculation can end in one that is up to 0.1 eV per atom above the lowest, with another gap and another ranking of the magnetic orders. In our tests against measurement, r²SCAN bound trivalent americium too weakly, by about 0.8 eV for each Am atom, and tetravalent by 0.4. So it can make americium divalent where it really isn't.", "The ground state's moments on americium are the spins alone, without the orbital moments that spin–orbit coupling brings. In trivalent americium, the usual kind, the orbital moment cancels the spin, so americium may really have no moment.", "r²SCAN puts the filled 5f levels of americium too high and the empty ones too low, which can close a gap, and then makes its magnetic order unreliable.", "r²SCAN+U can choose the wrong magnetic order, or give one to a crystal that really has none."], "caution": "The crystal's structure or ground state is in some doubt; see the notes after the results.", "values": {"sites": {"Eu": {"isomer_shift_mm_per_s": -9.8, "quadrupole_coupling_mm_per_s": 0.14, "Vzz_1e21_V_per_m2": 0.114, "asymmetry": 0, "Vzz_axis": "along ⟨100⟩"}}}, "structure": {"cell": {"a": 7.912}, "sites": [["Eu", "4a", 0, 0, 0], ["Cr", "4c", 0.25, 0.25, 0.25], ["Am", "4b", 0.5, 0.5, 0.5], ["Sn", "4d", 0.75, 0.75, 0.75], ["O", "24g", 0.0037, 0.25, 0.25]], "relaxed_in": "r²SCAN+U (U = 1 eV on Cr)", "starting_structure": "a guess, made by putting other elements into another crystal's structure, with its cell estimated from like compounds, by learned potentials and a fit to DFT's volumes"}, "ground_state": {"method": "r²SCAN+U", "program": "dft", "energy_above_hull_meV_per_atom": 127, "magnetic_order": "ferrimagnetic"}, "notes_on_the_results": {"notes": ["No hyperfine field is given, since in our tests at Eu and Gd its contact part was 3 to 8 times the whole measured field.", "The structure's symmetry would allow no gradient at Eu, but the magnetic order, or a distortion too slight to be shown, breaks that symmetry.", "The remaining notes are on the crystal's structure and ground state.", "A distortion to a lower symmetry strains the crystal by up to 0.3%, which is averaged out in the structure that is given.", "The electrons with a U may settle in several states, and this is the lowest that a search found in this cell.", "The crystal comes out as a metal with its U, which suits insulators: a U favours moments, and an order of charges or orbitals that would open a gap can be missed."]}, "run_times": {"this_property": ["r²SCAN single point, 2 runs (10 atoms, spin-polarised): 60 s (75 k-points) and 5.1 min (9×9×9 k-mesh) on 4 vCPUs (Intel Xeon).", "r²SCAN single point with electric field gradients, 2 runs (10 atoms, spin-polarised): 87 s (1,536 k-points) and 2.5 min (15×15×15 k-mesh) on 16 vCPUs (Intel Xeon).", "Together these used 88 vCPU-minutes."]}}